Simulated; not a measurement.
{"formula": "Rb2Hg2SnTe4", "space_group": "C2/m", "property": "refractive index and optical absorption", "method": {"name": "r²SCAN+rVV10 by independent particles, moved to HSE06's gap, without excitons, local fields, phonons or spin–orbit coupling", "program": "dft", "known_error": "In our tests on 54 crystals with direct gaps over 1.2 eV, it missed the refractive index measured below the gap by 3% on average, while Abbe numbers were about a quarter too high, and absorption near the edge was often only half the measured."}, "notes": ["If p, d or f levels of Hg and Te form a band edge, spin–orbit coupling mixes them, which can brighten a weak or forbidden transition, though not one that parity forbids, and can shrink the spread between polarisations.", "Coordinates of k are in the reciprocal axes of the conventional cell."], "caution": "Some of these results are doubtful; see the notes after them.", "values": {"refractive_index_at_long_wavelengths": 3.08, "electronic_permittivity": 9.5, "refractive_index_at_589_nm": 3.57, "refractive_index_at_589_nm_by_polarisation": {"at 10° from c": 3.25, "nearly perpendicular to the bc plane": 3.71, "along b": 3.74}, "birefringence_at_long_wavelengths": 0.384, "birefringence_at_589_nm": 0.49, "abbe_number": null, "onset_of_direct_absorption_at_1_per_μm_eV": 1.23, "onset_above_band_gap_eV": 0.48, "onset_of_direct_absorption_at_10_per_μm_eV": 1.94, "direct_absorption_at_589_nm_per_μm": 11, "efficiency_of_an_ideal_solar_cell_0.5_μm_thick_by_direct_absorption_percent": 16.1}, "structure": {"cell": {"a": 17.044, "b": 4.646, "c": 8.559, "beta": 109.46}, "sites": [["Rb", "4i", 0.1297, 0, 0.5712], ["Hg", "4i", 0.334, 0, 0.0225], ["Sn", "2a", 0, 0, 0], ["Te", "4i", 0.2006, 0, 0.1894], ["Te", "4i", 0.4922, 0, 0.2533]], "relaxed_in": "r²SCAN+rVV10", "starting_structure": "a calculated one from the Alexandria database"}, "ground_state": {"method": "r²SCAN+rVV10", "program": "dft", "energy_above_hull_meV_per_atom": 28, "magnetic_order": "none"}, "notes_on_the_results": {"notes": ["Every transition is moved up by 0.40 eV, which makes the least direct gap 1.21 eV, as in HSE06. The band gap in HSE06 is 0.75 eV, and without phonons nothing is absorbed between the two.", "The transition across r²SCAN+rVV10's least direct gap, at a point near k = (0, 0.12, 0.5), is weak: its Kane energy 2|p|²/m is 0.35 eV, as a mean over polarisations. The first transition at that point whose mean Kane energy is 1 eV or more lies 1.30 eV higher.", "Some polarisation reaches 1 per μm at 1.21 eV, and at 1.43 eV all of them do, a spread of 0.22 eV. The first polarisation lies perpendicular to the bc plane and the last perpendicular to the ab plane, 74° apart.", "Up to 8 eV, the mean ε₂, smoothed by 0.1 eV, has a peak of 15 at 3.6 eV.", "Light of 589 nm lies above the direct gap, so the index there is the real part of a complex one, which we haven't tested and which can change fast with the wavelength. The mean index rises by 0.3106 from 656 to 486 nm, for an Abbe number of 8.3, which doesn't count, since the crystal absorbs at or near those wavelengths.", "Sunlight (AM1.5G) offers 57.9 mA/cm² above the band gap of 0.75 eV, of which a film 500 nm thick on a mirror, with no reflection at its front, absorbs 38.3 by direct transitions. With only the radiative loss of a perfect absorber with that gap, a film's efficiency would be 16.1%. With so indirect a gap a real film also absorbs with a phonon's help, as silicon does, and could be far more efficient.", "Spin–orbit coupling, which is left out, narrows the least direct gap by 0.05 eV, and may move the onsets by as much.", "The onsets share the error of HSE06's gap. In our tests on 27 semiconductors to which it gave under 1 eV, HSE06 missed the measured gap by 0.2 eV on average.", "The remaining notes are on the crystal's structure and ground state.", "In r²SCAN+rVV10, a gap as narrow as this crystal's is often half the real one, or less."]}, "run_times": {"this_property": ["HSE06 single point with band energies (9 atoms, 72 k-points, bands at 7 k-points): 31 s on 32 vCPUs (Intel Xeon).", "r²SCAN+rVV10 single point with independent-particle optics (9 atoms, 108 k-points, 123 bands, k·p interpolation between the k-points): 94 s on 4 vCPUs (Intel Xeon).", "r²SCAN+rVV10 single point with independent-particle optics (9 atoms, 108 k-points, 1 k-point for the optics, 16 empty bands): 72 s on 4 vCPUs (Intel Xeon).", "Together these used 28 vCPU-minutes."]}}